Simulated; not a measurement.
{"formula": "NaCo5S8", "space_group": "C2/m", "property": "Bader charges", "method": {"name": "r²SCAN, with Bader's analysis of the density", "program": "our DFT code", "known_error": "In our tests on over 100 crystals, our DFT code's and VASP's mean charges of an element differed by 0.01 e in the median, and by about 0.3 e at most, in perchlorates, where our DFT code's match a calculation with all the electrons."}, "notes": ["Sites are numbered by element in the order of the structure's list, and are given only where an element's atoms differ by 0.05 e or more.", "A Bader charge is not an oxidation state: in a salt it's usually smaller, and in an alloy it also counts how the atoms share the space.", "Our own script averages the atoms' charges, and gives any maximum of the density on a bond between two like atoms of a non-metal or metalloid to those atoms."], "values": {"mean_charges_e": {"Na": 0.88, "Co": 0.8, "S": -0.61}, "charges_of_unlike_sites_e": {"S1": -0.54, "S2": -0.67, "S3": -0.54, "S4": -0.68}, "mean_basin_volumes_Å3": {"Na": 10.9, "Co": 9.1, "S": 20.6}}, "structure": {"cell": {"a": 17.304, "b": 3.316, "c": 8.099, "beta": 108.1}, "sites": [["Na", "2a", 0, 0, 0], ["Co", "2d", 0, 0.5, 0.5], ["Co", "4i", 0.157, 0, 0.4639], ["Co", "4i", 0.2028, 0, 0.8244], ["S", "4i", 0.0793, 0, 0.6296], ["S", "4i", 0.2618, 0, 0.3487], ["S", "4i", 0.3253, 0, 0.0199], ["S", "4i", 0.4212, 0, 0.6828]], "relaxed_in": "r²SCAN", "starting_structure": "a calculated one from the Alexandria database"}, "ground_state": {"method": "r²SCAN", "program": "our DFT code", "energy_above_hull_meV_per_atom": 40, "magnetic_order": "none"}, "notes_on_the_results": {"notes": ["The remaining notes are on the crystal's structure and ground state.", "At its size, the gap in r²SCAN is typically 20 to 40% too narrow, by our tests, and can be under half the real one."]}, "run_times": {"this_property": ["Our DFT code, r²SCAN single point with Bader charges (14 atoms, 192 k-points): 20 s on 16 vCPUs (Intel Xeon)."]}}